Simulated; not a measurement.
{"property": "core-level binding energies and their shifts (XPS)", "surface": "Si(100)-(2×1), with one OH and one H on each dimer, and every OH on the same side of the row", "species": "EtCOOH (propionic acid), adsorbed whole. No atom of it is within bonding distance of the surface. It donates 1 hydrogen bond and accepts 1 hydrogen bond.", "structure_from": "r²SCAN+rVV10 in our DFT code relaxed it, after a search with a learned potential. It's the lowest structure found in which the adsorbate stays whole, but the search also met a lower product of a reaction. In that functional it lies at -0.79 eV from the clean slab and the free adsorbate.", "series": ["Core levels after adsorption of the carboxylic acids, RCOOH, on Si(100)-(2×1), with one OH and one H on each dimer, and every OH on the same side of the row, changing the group R", "Core levels after adsorption of ethyl compounds, EtX, on Si(100)-(2×1), with one OH and one H on each dimer, and every OH on the same side of the row, changing the head group X", "Core levels after adsorption of EtCOOH on Si(100), changing how the surface is ended"], "slab": "The slab was cut from the bulk crystal, with 7 atomic layers and an H-capped back. The lowest 2 layers and their H are held. The best arrangements from annealing with the learned potential PET-MAD-S were at most 0.01 eV lower in DFT. Here its cell has 56 Si, 30 H, 6 O and 3 C in all, on 1.18 nm², which makes 0.85 of the added species per nm². The clean face is metastable, as a rearranged form of a slab of 84 atoms lies about 0.8 eV lower in r²SCAN+rVV10.", "definition": "A binding energy is the energy that takes one electron out of that atom's core shell, with the other electrons relaxed and the nuclei held, as in the main line of an X-ray photoelectron spectrum (XPS). It counts from the clean face's vacuum level, with the substrate's own lines held where they are on the clean face, as spectra are aligned in practice. A measured spectrum counts from the sample's Fermi level, and so lies several eV lower, so it's the distances between the lines here, the substrate's included, that compare with one. A shift is this line less the other, so that a positive one is a higher binding energy. Its initial-state part is the change in the depth of the shell's Kohn–Sham level without a hole, and its final-state part is the rest, which is negative where the hole is better screened. Satellites, multiplets and vibrations are left out.", "method": "Plane-wave PAW DFT in VASP 6.6.1, in r²SCAN, HSE06 and PBEsol, all on that one structure, with a cutoff of 450 eV, real-space projectors, Gaussian smearing of 0.05 eV, a shifted 2×2 mesh, and the Coulomb kernel cut off across the vacuum. The PAW files are Si_GW, H, O and C. Each energy is the difference of two self-consistent total energies, with and without the hole (ΔSCF). The hole is spherical and has no spin, and the rest of the core is frozen. The runs have no spin. The electron leaves the slab. Our own classical correction turns the thin slab, with a hole in every cell, into a thick solid with one hole. It treats the hole as a charge in a layered dielectric (after Komsa and Pasquarello, Phys. Rev. Lett. 110, 095505, 2013), whose permittivity is the slab's own answer to a field in r²SCAN. With a hole the bands' fillings are held, with few or no empty bands, so VASP's warnings of too few bands and of their order are expected. The energy is minimised until a step gains under 3 meV, or for at most 16 steps (twice, if those still gain over 30), in PBEsol from the ground state's orbitals, and then in each other functional from the last one's. That aims at the state which grows out of the ground state, though where the hole pulls an empty level down, electrons can drift into it. HSE06 took one point of that mesh, plus r²SCAN's change from there to the whole mesh. Charges are Bader's, from critic2, and count the hole's own. They're only a rough guide to a shift, since a hole makes its atom's basin swell, and the border between two atoms of one element moves easily. So a species' gain of Bader electrons overstates what the hole draws from the slab, most of all where its atom is bonded to the surface. A bond here is a distance within about 0.4 Å of the sum of two covalent radii.", "scale": "The calculation gives only differences, so each functional is made to match one measured line of each element, which no shift depends on: O 1s at 539.9 eV in H2O gas (as given by Ozaki et al., 2016); C 1s at 290.84 eV in CH4 gas (as given by Wang and Chong, 2025); Si 2p3/2 at 107.1 eV in SiH4 gas (our estimate from the 107.3 eV that Ozaki et al., 2016 give for Si 2p, which we take for the doublet's centre).", "known_errors": "Our lab check was on bare and ended faces of Si, Ge, diamond and SiC, small organic molecules on Si and Ge, and bare III–V faces. r²SCAN missed 31 measured shifts between two lines of one element in one sample by 0.12 eV on average, or 25% of their mean size (HSE06 by 0.12 eV and PBEsol by 0.14 eV), and by 0.6 at most, and had the right sign in 24 of the 25 of 0.2 eV or more. It missed 6 distances between lines of unlike elements by 0.17 eV on average, or 0.06% (HSE06 by 0.16 eV and PBEsol by 0.24 eV), and by 0.3 at most. In a change of those from one species or surface to another it missed by 0.23 eV, or 25% of the changes' mean size. That met our own marks. On the molecules by which we chose the PAW files, r²SCAN's shifts differed on average from those of all-electron PySCF, whose whole core relaxes, by 0.03 eV for O (2%; 8 molecules; 0.05 eV in the final-state part alone), 0.05 eV for C (1%; 10 molecules; 0.03 eV in the final-state part alone) and 0.18 eV for Si (7%; 6 molecules; 0.11 eV in the final-state part alone). In tests on a few insulators and semiconductors, a line moved by 0.03 eV on average and 0.16 at most with the holes twice as far apart, at the same coverage (21 holes, in PBEsol); by 0.03 eV on average and 0.10 at most with a thicker slab (9 holes, in PBEsol); by 0.01 eV on average and 0.08 at most with a finer k-mesh (15 holes, in PBEsol); by 0.03 eV on average and 0.13 at most with a cutoff of 600 eV and exact projectors (9 holes, in r²SCAN). No shift of a surface species from a free molecule was checked against measurements, and such a one also has the error of the face's vacuum level. The lines are for this coverage, and include the field of the species in the other cells. In three PBEsol tests outside metals, a quarter of the coverage moved a line by 0.14 to 0.37 eV, or 14 to 27% of the species' change to the vacuum level. A line also depends on its structure: bonds 0.02 Å shorter moved one molecule's Hf 4f by 0.22 eV.", "substrate": {"about": "Its own lines are of a hole on one atom near the clean slab's middle, which is only 6 Å under its outermost atoms, moved by their initial-state shifts to the mean of that element's atoms there.", "binding_energy_eV": {"Si 2p3/2": {"r²SCAN": 103.57, "HSE06": 103.68, "PBEsol": 103.71}}, "standard_deviation_of_those_atoms'_levels_in_r²SCAN_eV": {"Si": 0.15}, "electronic_permittivity_in_the_slab's_middle_in_r²SCAN": 11.2, "change_of_the_vacuum_level_from_the_clean_face's_in_r²SCAN_eV": -0.13}, "lines": [{"line": "O 1s", "atom": "O1", "which_is": "O in EtCOOH (which has no bond to the surface), bonded to C", "atoms_like_it_with_itself": 1, "bond_lengths_ang": {"C": [1.22]}, "hydrogen_bonds": ["accepted from O, 1.71 Å from the H"], "height_over_the_clean_face's_outermost_heavy_atom_ang": 0.3, "binding_energy_eV": {"r²SCAN": 536.59, "HSE06": 536.57, "PBEsol": 536.61}, "shifts": [{"from": "free EtCOOH's O bonded to C", "eV": {"r²SCAN": -1.47, "HSE06": -1.49, "PBEsol": -1.52}, "initial-state_part_in_r²SCAN_eV": 0.23, "final-state_part_in_r²SCAN_eV": -1.7}], "in_r²SCAN": {"bader_charge_without_and_with_the_hole_e": [-1.25, -0.71], "species'_gain_of_bader_electrons_with_the_hole": 0.1, "correction_for_the_hole's_images_already_included_eV": 3.0}}, {"line": "C 1s", "atom": "C2", "which_is": "C in EtCOOH (which has no bond to the surface), bonded to 2 O and C", "atoms_like_it_with_itself": 1, "bond_lengths_ang": {"O": [1.22, 1.32], "C": [1.5]}, "height_over_the_clean_face's_outermost_heavy_atom_ang": 1.3, "rerun": "So r²SCAN and HSE06 were run again from r²SCAN's own ground state, which stops sooner, with less of that transfer, and those are the values here. Where a transfer is real, the first value may be the better one. PBEsol's correction for the images takes the new dipole too. At first r²SCAN gave 293.05 eV.", "doubt": "Its energy was slow to settle, probably as electrons drifted into a level that the hole pulls down. So every functional's value may include some or all of that transfer, and a measured line may be split, or lie higher. ", "binding_energy_eV": {"r²SCAN": 293.53, "HSE06": 293.71, "PBEsol": 293.34}, "shifts": [{"from": "free EtCOOH's C bonded to 2 O and C", "eV": {"r²SCAN": -1.44, "HSE06": -1.48, "PBEsol": -1.53}, "initial-state_part_in_r²SCAN_eV": 0.29, "final-state_part_in_r²SCAN_eV": -1.73}], "in_r²SCAN": {"bader_charge_without_and_with_the_hole_e": [1.6, 0.47], "species'_gain_of_bader_electrons_with_the_hole": 0.17, "correction_for_the_hole's_images_already_included_eV": 3.02}}, {"line": "O 1s", "atom": "O3", "which_is": "O in EtCOOH (which has no bond to the surface), bonded to H and C", "atoms_like_it_with_itself": 1, "bond_lengths_ang": {"H": [1.0], "C": [1.32]}, "hydrogen_bonds": ["donated to O, 1.65 Å from the H"], "height_over_the_clean_face's_outermost_heavy_atom_ang": 1.6, "binding_energy_eV": {"r²SCAN": 538.06, "HSE06": 538.08, "PBEsol": 538.02}, "shifts": [{"from": "free EtCOOH's O bonded to H and C", "eV": {"r²SCAN": -1.94, "HSE06": -1.94, "PBEsol": -1.99}, "initial-state_part_in_r²SCAN_eV": -0.18, "final-state_part_in_r²SCAN_eV": -1.76}], "in_r²SCAN": {"bader_charge_without_and_with_the_hole_e": [-1.24, -0.73], "species'_gain_of_bader_electrons_with_the_hole": 0.12, "correction_for_the_hole's_images_already_included_eV": 3.05}}, {"line": "C 1s", "atom": "C4", "which_is": "C in EtCOOH (which has no bond to the surface), bonded to 2 H and 2 C", "atoms_like_it_with_itself": 1, "bond_lengths_ang": {"H": [1.09, 1.1], "C": [1.5, 1.52]}, "height_over_the_clean_face's_outermost_heavy_atom_ang": 2.3, "binding_energy_eV": {"r²SCAN": 290.21, "HSE06": 290.28, "PBEsol": 290.19}, "shifts": [{"from": "free EtCOOH's C bonded to 2 H and 2 C", "eV": {"r²SCAN": -1.22, "HSE06": -1.19, "PBEsol": -1.27}, "initial-state_part_in_r²SCAN_eV": 0.05, "final-state_part_in_r²SCAN_eV": -1.27}], "in_r²SCAN": {"bader_charge_without_and_with_the_hole_e": [0.01, -1.08], "species'_gain_of_bader_electrons_with_the_hole": 0.08, "correction_for_the_hole's_images_already_included_eV": 3.27}}, {"line": "C 1s", "atom": "C5", "which_is": "C in EtCOOH (which has no bond to the surface), bonded to 3 H and C", "atoms_like_it_with_itself": 1, "bond_lengths_ang": {"H": [1.09, 1.09, 1.09], "C": [1.52]}, "height_over_the_clean_face's_outermost_heavy_atom_ang": 2.6, "binding_energy_eV": {"r²SCAN": 289.92, "HSE06": 289.96, "PBEsol": 289.87}, "shifts": [{"from": "free EtCOOH's C bonded to 3 H and C", "eV": {"r²SCAN": -1.02, "HSE06": -1.0, "PBEsol": -1.07}, "initial-state_part_in_r²SCAN_eV": 0.22, "final-state_part_in_r²SCAN_eV": -1.24}], "in_r²SCAN": {"bader_charge_without_and_with_the_hole_e": [0.06, -1.09], "species'_gain_of_bader_electrons_with_the_hole": 0.06, "correction_for_the_hole's_images_already_included_eV": 3.34}}], "agreement_of_the_functionals": {"shifts_whose_sign_they_agree_on": 5, "shifts_whose_sign_they_disagree_on": 0, "their_mean_span": "0.07 eV, or 5% of the shifts' mean size"}, "clean_face's_top_atoms'_binding_energies_in_r²SCAN_eV": ["O bonded to H and Si, 0.0 Å deep: 536.60"], "structure": {"about": "In Å, with z along the outward normal. The atoms with lines are numbered, and the rest of the species and the slab's nearest atoms follow.", "cell_ang": [[10.872, 0.0, 0.0], [0.0, 10.872, 0.0], [0.0, 0.0, 24.0]], "atoms": ["O1 0.00 0.00 0.00", "C2 0.10 0.70 1.00", "O3 1.22 1.32 1.31", "C4 -1.03 0.95 1.95", "C5 -1.83 -0.32 2.23", "H -2.68 -0.10 2.88", "H -2.20 -0.75 1.30", "H -1.21 -1.07 2.73", "H -1.67 1.70 1.48", "H -0.63 1.40 2.87", "H 1.92 1.07 0.63", "O 3.19 0.64 -0.33", "H -0.10 -1.70 -0.05", "H 3.86 1.32 -0.15", "H -2.82 0.57 -0.46", "O 0.02 -2.65 -0.28", "H -0.01 3.30 -0.45", "Si 3.40 -0.03 -1.86", "Si 0.58 -2.87 -1.82", "Si 1.53 -1.00 -2.96"]}, "run_times": ["the ground state of a slab in VASP, in PBEsol and then r²SCAN, with its answer to a field (95 atoms): 418 s on 16 vCPUs (AMD EPYC).", "the ground state of a slab in VASP, in PBEsol and then r²SCAN and then HSE06 (95 atoms): 791 s on 16 vCPUs (AMD EPYC).", "a core hole of a slab in VASP, in PBEsol and then r²SCAN, 5 runs (95 atoms): 265 to 379 s each on 16 vCPUs (AMD EPYC, Intel Xeon).", "a core hole of a slab in VASP, in PBEsol and then r²SCAN and then HSE06, 5 runs (95 atoms): 374 to 637 s each on 16 vCPUs (AMD EPYC, Intel Xeon).", "a core hole of a slab in VASP, in r²SCAN (95 atoms): 345 s on 16 vCPUs (AMD EPYC).", "a core hole of a slab in VASP, in r²SCAN and then HSE06 (95 atoms): 621 s on 16 vCPUs (Intel Xeon)."]}